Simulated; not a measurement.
{"formula": "Hf2GeSi", "space_group": "P2_1/m", "property": "electric field gradients and quadrupole couplings", "method": {"name": "r²SCAN", "program": "dft", "known_error": "In our tests on 74 crystals, 83 quadrupole couplings of various elements lay typically 10% from the measured ones, and within 25% four times in five, though small ones can be far off."}, "notes": ["The gradients are for atoms at rest. Vzz is the tensor's principal value of largest size. A coupling is the size of eQVzz/h, for the isotope's tabulated quadrupole moment Q (Stone, IAEA, INDC(NDS)-0833, 2021). A site's number counts its element's sites in the structure's order.", "Spin–orbit coupling is left out, which can move the gradients at and beside Hf. In our tests it moved some heavy elements' by next to nothing, and Bi's in Bi₂Se₃ by over half."], "caution": "Some of these results are doubtful; see the notes after them.", "values": {"sites": {"Hf1": {"Vzz_1e21_V_per_m2": -5.84, "asymmetry": 0.18, "isotope": "177Hf", "quadrupole_coupling_size_MHz": 476, "highest_NQR_line_MHz": 102}, "Hf2": {"Vzz_1e21_V_per_m2": -3.09, "asymmetry": 0.82, "isotope": "177Hf", "quadrupole_coupling_size_MHz": 252, "highest_NQR_line_MHz": 50.1}, "Ge": {"Vzz_1e21_V_per_m2": -6.16, "asymmetry": 0.94, "Vzz_axis": "at 82° to its shortest bond (to Ge)", "isotope": "73Ge", "quadrupole_coupling_size_MHz": 29.2, "highest_NQR_line_MHz": 4.5}, "Si": {"Vzz_1e21_V_per_m2": -1.95, "asymmetry": 0.08}}}, "structure": {"cell": {"a": 5.272, "b": 3.829, "c": 6.947, "beta": 90.26}, "sites": [["Hf", "2e", 0.1253, 0.25, 0.1675], ["Hf", "2e", 0.3658, 0.25, 0.686], ["Ge", "2e", 0.8421, 0.25, 0.5494], ["Si", "2e", 0.6368, 0.25, 0.042]], "relaxed_in": "r²SCAN", "starting_structure": "a guess, made by putting other elements into another crystal's structure, and relaxing or resizing it with learned potentials"}, "ground_state": {"method": "r²SCAN", "program": "dft", "energy_above_hull_meV_per_atom": 0, "magnetic_order": "none"}, "notes_on_the_results": {"notes": ["By Löwdin's projections, Ge's p orbital along the axis of Vzz holds 1.09 electrons, and the two across it 0.96 each on average. These counts move charge from anions to cations, so they compare only between sites with like neighbours, and to about 0.03 electron. In our tests an imbalance of under 0.2 electron followed the gradient poorly.", "At Hf1, Hf2 and Si, a coarser mesh of k-points may change the gradient by up to a quarter, or by 0.04 × 10²¹ V/m² where it is small.", "Where the asymmetry is near 1, Vzz's sign and axis say little.", "The remaining notes are on the crystal's structure and ground state.", "Learned potentials relaxed some other structures of this formula and put them higher, and DFT didn't calculate them, so one may still be lower."]}, "run_times": {"this_property": ["r²SCAN single point with electric field gradients, 2 runs (8 atoms): 19 s (1,296 k-points) and 42 s (2,808 k-points) on 16 vCPUs (AMD EPYC).", "r²SCAN single point (8 atoms, 630 k-points): 20 s on 16 vCPUs (AMD EPYC).", "Together these used 22 vCPU-minutes."]}}